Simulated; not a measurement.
{"formula": "Rb2Al2Sb3", "space_group": "C2/m", "property": "Bader charges", "method": {"name": "r²SCAN+rVV10, with Bader's analysis of the density", "program": "our DFT code", "known_error": "In our tests on over 100 crystals, our DFT code's and VASP's mean charges of an element differed by 0.01 e in the median, and by about 0.3 e at most, in perchlorates, where our DFT code's match a calculation with all the electrons."}, "notes": ["Sites are numbered by element in the order of the structure's list, and are given only where an element's atoms differ by 0.05 e or more.", "A Bader charge is not an oxidation state: in a salt it's usually smaller, and in an alloy it also counts how the atoms share the space.", "Our own script averages the atoms' charges, and gives any maximum of the density on a bond between two like atoms of a non-metal or metalloid to those atoms.", "Electrons between the atoms, as in an electride, count as an atom's unless the density has a maximum there.", "The values leave out spin–orbit coupling."], "values": {"mean_charges_e": {"Rb": 0.74, "Al": 1.57, "Sb": -1.54}, "charges_of_unlike_sites_e": {"Sb1": -1.81, "Sb2": -1.74, "Sb3": -1.08}, "mean_basin_volumes_Å3": {"Rb": 29.6, "Al": 12.2, "Sb": 51.1}}, "structure": {"cell": {"a": 19.373, "b": 4.554, "c": 13.073, "beta": 124.67}, "sites": [["Rb", "4i", 0.1254, 0, 0.4792], ["Rb", "4i", 0.235, 0, 0.8454], ["Al", "4i", 0.0772, 0, 0.1362], ["Al", "4i", 0.4794, 0, 0.2089], ["Sb", "4i", 0.0894, 0, 0.9376], ["Sb", "4i", 0.3605, 0, 0.7265], ["Sb", "4i", 0.4357, 0, 0.3709]], "relaxed_in": "r²SCAN+rVV10", "starting_structure": "a calculated one from the Alexandria database"}, "ground_state": {"method": "r²SCAN+rVV10", "program": "our DFT code", "energy_above_hull_meV_per_atom": 56, "magnetic_order": "none"}, "run_times": {"this_property": ["Our DFT code, r²SCAN+rVV10 single point with Bader charges (14 atoms, 225 k-points): 54 s on 16 vCPUs (Intel Xeon)."]}}